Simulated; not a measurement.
{"formula": "Rb2Ag2NpTe4", "space_group": "C2/m", "property": "Bader charges", "method": {"name": "r²SCAN+rVV10, with Bader's analysis of the density", "program": "our DFT code", "known_error": "In our tests on over 100 crystals, our DFT code's and VASP's mean charges of an element differed by 0.01 e in the median, and by about 0.3 e at most, in perchlorates, where our DFT code's match a calculation with all the electrons."}, "notes": ["Sites are numbered by element in the order of the structure's list, and are given only where an element's atoms differ by 0.05 e or more.", "A Bader charge is not an oxidation state: in a salt it's usually smaller, and in an alloy it also counts how the atoms share the space.", "Our own script averages the atoms' charges, and gives any maximum of the density on a bond between two like atoms of a non-metal or metalloid to those atoms.", "The values leave out spin–orbit coupling.", "The remaining notes are on the crystal's structure and ground state.", "A partly filled 5f shell has several states in r²SCAN, and a calculation can end in one that is up to 0.1 eV per atom above the lowest, with another gap and another ranking of the magnetic orders.", "The ground state's moments on neptunium are the spins alone, without the orbital moments that spin–orbit coupling brings. The real moments on neptunium, and their order, may be quite different, or they may vanish.", "r²SCAN+rVV10 can choose the wrong magnetic order, or give one to a crystal that really has none."], "caution": "The crystal's structure or ground state is in some doubt; see the notes after the results.", "structure": {"cell": {"a": 16.308, "b": 4.492, "c": 8.615, "beta": 109.71}, "sites": [["Rb", "4i", 0.1335, 0, 0.571], ["Ag", "4i", 0.3156, 0, 0.0138], ["Np", "2a", 0, 0, 0], ["Te", "4i", 0.1951, 0, 0.1942], ["Te", "4i", 0.4866, 0, 0.2382]], "relaxed_in": "r²SCAN+rVV10", "starting_structure": "a calculated one from the Alexandria database"}, "values": {"mean_charges_e": {"Rb": 0.78, "Ag": 0.09, "Np": 1.71, "Te": -0.86}, "charges_of_unlike_sites_e": {"Te1": -0.75, "Te2": -0.97}, "mean_basin_volumes_Å3": {"Rb": 28.9, "Ag": 22.1, "Np": 22.2, "Te": 43.2}}, "ground_state": {"method": "r²SCAN+rVV10", "program": "our DFT code", "energy_above_hull_meV_per_atom": 0, "magnetic_order": "antiferromagnetic"}, "notes_on_the_results": {"notes": ["The remaining notes are on the crystal's structure and ground state.", "The ground state's band edges weren't searched for again with spin–orbit coupling, so its gap with that may be too wide.", "In r²SCAN+rVV10, a gap as narrow as this crystal's is often half the real one, or less."]}, "run_times": {"this_property": ["Our DFT code, r²SCAN+rVV10 single point with Bader charges (18 atoms, 80 k-points, spin-polarised): 8.0 min on 16 vCPUs (Intel Xeon)."]}}